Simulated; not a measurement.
{"formula": "RbTaMoO6", "space_group": "Imma", "property": "effective masses", "method": {"name": "r²SCAN without spin–orbit coupling or phonons, as the bare bands' conductivity masses, averaged over each edge's carriers at 300 K", "program": "The DFT code and BoltzTraP2 26.3.1", "known_error": "In our tests against HSE06 with spin–orbit coupling, r²SCAN's mean masses were 8% off for the electrons of 12 semiconductors and 13% off for the holes of nine, which were mostly too light."}, "notes": ["A carrier's mass is the harmonic mean over directions.", "The distance to the next band is the least at one k-point, among the states within 0.1 eV of the edge.", "Coordinates of k are in the reciprocal axes of the conventional cell.", "The remaining notes are on the crystal's structure and ground state.", "The gap in r²SCAN is typically 20 to 30% too narrow, by our tests."], "structure": {"cell": {"a": 7.284, "b": 7.346, "c": 10.365}, "sites": [["Rb", "4e", 0, 0.25, 0.6336], ["Ta", "4a", 0, 0, 0], ["Mo", "4c", 0.25, 0.25, 0.25], ["O", "4e", 0, 0.25, 0.3071], ["O", "4e", 0, 0.25, 0.9344], ["O", "16j", 0.1902, 0.0679, 0.1276]], "relaxed_in": "r²SCAN", "starting_structure": "a calculated one from the Alexandria database"}, "values": {"electron_mass_mₑ": 2.4, "electron_masses_by_direction_mₑ": {"along a": 1.2, "along c": 3.9, "along b": 7.5}, "electron_density_of_states_mass_mₑ": 3.4, "effective_density_of_conduction_states_at_300_K_per_cm3": 1.6e+20, "conduction_bottom_at": "Γ", "distance_to_the_next_conduction_band_eV": 0.01, "hole_mass_mₑ": 2.2, "hole_masses_by_direction_mₑ": {"along b": 1.3, "along c": 2.5, "along a": 4.4}, "hole_density_of_states_mass_mₑ": 6.6, "effective_density_of_valence_states_at_300_K_per_cm3": 4.2e+20, "valence_top_at": "near k = (0, 0.69, 0)", "distance_to_the_next_valence_band_eV": 0.0}, "ground_state": {"method": "r²SCAN", "program": "dft", "energy_above_hull_meV_per_atom": 31, "magnetic_order": "none"}, "notes_on_the_results": {"notes": ["The valence band comes within 0.02 eV of its top at the zone-boundary point k = (0, 0, 1) too.", "The remaining notes are on the crystal's structure and ground state.", "The crystal lies 31 meV per atom above another structure of this formula, one from our own calculations in space group Ima2."]}, "run_times": {"this_property": ["r²SCAN single point with band energies, 6 runs (18 atoms, 45 k-points): from 6 s (bands at 38 k-points) to 25 s (bands at 242 k-points) on 16 vCPUs (AMD EPYC), summing to 1.7 min.", "r²SCAN single point with band energies (18 atoms, 45 k-points, bands at 1 k-point): 7 s on 4 vCPUs (AMD EPYC).", "BoltzTraP2, band interpolation and Boltzmann transport (18 atoms, 11 bands, 627 irreducible k-points): 24 s on 4 vCPUs (AMD EPYC).", "Together these used 29 vCPU-minutes."]}}